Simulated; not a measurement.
{"formula": "Dy2CuB8O16", "space_group": "P2_1/c", "property": "orbital make-up of the electronic states", "method": {"name": "r²SCAN+U (U = 3 eV on Cu), with Löwdin's projections of the states", "program": "our DFT code", "known_error": "In our tests on eleven compounds of Cr to Ni, VASP's U, which acts on other orbitals than our DFT code's, gave the d states 1 to 9 points more of the valence edge, in one made the lowest empty state another band's, and moved the d states' centre up by up to 0.4 eV and the anion's p down by up to 0.6 in the five where those were compared, while another choice of orbitals often changes a share by 10 to 60% of itself."}, "notes": ["Our DFT code projects the states on free atoms' orbitals, made orthogonal by Löwdin's method, and our own script averages over energy, so counts and shares are approximate.", "A shell's centre is the mean energy of the middle 80% of its filled states, over all its element's atoms, and its marks are the means around their 10% and 90% points. Its count includes its share of the bonds, so a formally empty shell has one too.", "What a shell has below the lowest energy that is counted, as in the 2s bands of N, O and F, is left out, so its count can be short.", "Energies are from the valence-band top, and states are counted down to −12 eV. A shell may have gaps between its marks, so its centre is a mean and needn't be a level. Weight in a distant band can pull a mark far out, and the centre too.", "The U lowers the filled states of the shell that it acts on and raises the empty ones, so these figures depend on its size.", "The shares of the highest filled and the lowest empty state are means over any states that are degenerate with them. Those within 0.3 eV can differ, since a flatter band nearby can outweigh that state.", "The rest of the states lies in shells that aren't named, such as most elements' outer s, or in no orbital, as between the atoms. Most metals' empty p shells aren't projected on, so their neighbours' counts and shares take in part of that weight.", "The d shell of Dy is wide enough to take in part of the neighbours' states, so its weight in the filled states can be too high.", "The remaining notes are on the crystal's structure and ground state.", "Dy is calculated as trivalent, with its 4f electrons held in the core, so their moment and levels are left out. Its PAW file is pslibrary's, regenerated with an added f projector that was set by agreement with VASP.", "In our tests on ten oxides and oxychlorides of divalent Cu, the gap in r²SCAN with a U missed measured ones by 0.4 eV on average, and was from 1.0 too narrow to 0.4 too wide.", "r²SCAN+U can choose the wrong magnetic order, or give one to a crystal that really has none."], "caution": "The crystal's structure or ground state is in some doubt; see the notes after the results.", "values": {"filled_shells": {"Dy 5d": {"electrons_per_atom": 1.1, "centre_eV": -3.67, "lower_mark_eV": -6.4, "upper_mark_eV": -1.5}, "Cu 3d": {"electrons_per_atom": 9.2, "centre_eV": -2.89, "lower_mark_eV": -5.3, "upper_mark_eV": -0.9}, "B 2p": {"electrons_per_atom": 1.1, "centre_eV": -5.62, "lower_mark_eV": -8.4, "upper_mark_eV": -2.7}, "O 2p": {"electrons_per_atom": 4.9, "centre_eV": -3.52, "lower_mark_eV": -7.6, "upper_mark_eV": -1.0}}, "shares_within_0.3_eV_of_the_valence_band_top_percent": {"O 2p": 71, "Cu 3d": 23, "Dy 5d": 1, "B 2p": 1, "the rest": 4}, "shares_within_0.3_eV_of_the_conduction_band_bottom_percent": {"Cu 3d": 69, "O 2p": 24, "B 2p": 1, "the rest": 5}, "shares_of_the_highest_filled_state_percent": {"O 2p": 80, "Cu 3d": 16, "B 2p": 1, "the rest": 3}, "shares_of_the_lowest_empty_state_percent": {"Cu 3d": 70, "O 2p": 24, "B 2p": 1, "the rest": 5}, "other_spins_edge_below_the_valence_band_top_eV": 0.1, "other_spins_edge_above_the_conduction_band_bottom_eV": 2.74, "top_and_bottom_have_opposite_spins": true}, "structure": {"cell": {"a": 10.205, "b": 8.426, "c": 6.146, "beta": 90.28}, "sites": [["Dy", "4e", 0.318, 0.0058, 0.0043], ["Cu", "2a", 0, 0, 0], ["B", "4e", 0.1188, 0.1914, 0.3828], ["B", "4e", 0.1262, 0.6937, 0.1217], ["B", "4e", 0.3061, 0.0032, 0.5051], ["B", "4e", 0.4999, 0.6827, 0.8857], ["O", "4e", 0.004, 0.6252, 0.151], ["O", "4e", 0.1367, 0.1564, 0.9383], ["O", "4e", 0.1419, 0.6541, 0.5654], ["O", "4e", 0.2252, 0.0917, 0.3505], ["O", "4e", 0.2339, 0.5958, 0.1576], ["O", "4e", 0.3793, 0.1102, 0.6524], ["O", "4e", 0.3895, 0.5887, 0.8566], ["O", "4e", 0.4936, 0.6626, 0.4364]], "relaxed_in": "r²SCAN+U (U = 3 eV on Cu)", "starting_structure": "a measured one from the Crystallography Open Database"}, "ground_state": {"method": "r²SCAN+U", "program": "our DFT code", "energy_above_hull_meV_per_atom": 22, "magnetic_order_without_4f_moments": "ferromagnetic", "kind_of_order_is_decided_in_this_method": false}, "notes_on_the_results": {"notes": ["The remaining notes are on the crystal's structure and ground state.", "The magnetic order is undecided, since the lowest states are too close to rank with confidence.", "The electrons with a U may settle in several states, and this is the lowest that a search found in this cell."]}, "run_times": {"this_property": ["Our DFT code, r²SCAN+U single point with density of states (54 atoms, 36 k-points, 378-point k-mesh for the density of states, spin-polarised): 7.4 min on 16 vCPUs (Intel Xeon)."]}}